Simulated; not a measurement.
{"formula": "C24H16FeN10Se2", "space_group": "P-1", "property": "band gap", "method": {"name": "HSE06, without phonons or spin–orbit coupling, but for the values that name the coupling", "program": "dft", "known_error": ""}, "notes": ["If this gap lies between the filled and the empty d levels of Fe, HSE06 may overstate it, since in pyrite it sets such levels over 1 eV farther apart than GW does (Zhang and Jiang, 2021, Front. Chem. 9, 747972).", "Coordinates of k are in the reciprocal axes of the conventional cell."], "structure": {"cell": {"a": 8.001, "b": 8.492, "c": 9.146, "alpha": 81.56, "beta": 71.43, "gamma": 74.87}, "sites": [["Fe", "1a", 0, 0, 0], ["C", "2i", 0.0075, 0.8003, 0.7435], ["C", "2i", 0.2309, 0.1687, 0.7273], ["C", "2i", 0.2913, 0.4814, 0.8731], ["C", "2i", 0.3449, 0.3538, 0.9713], ["C", "2i", 0.3557, 0.8337, 0.9854], ["C", "2i", 0.3811, 0.9549, 0.8588], ["C", "2i", 0.3934, 0.1907, 0.6225], ["C", "2i", 0.3987, 0.5126, 0.2674], ["C", "2i", 0.4204, 0.5487, 0.7535], ["C", "2i", 0.4446, 0.9097, 0.363], ["C", "2i", 0.4516, 0.0302, 0.2428], ["C", "2i", 0.4691, 0.71, 0.0512], ["N", "2i", 0.0034, 0.1343, 0.1484], ["N", "2i", 0.1745, 0.7137, 0.178], ["N", "2i", 0.1827, 0.8297, 0.0661], ["N", "2i", 0.2222, 0.0541, 0.845], ["N", "2i", 0.348, 0.6408, 0.1703], ["H", "2i", 0.1033, 0.2456, 0.7179], ["H", "2i", 0.1488, 0.5319, 0.8862], ["H", "2i", 0.2469, 0.3018, 0.0632], ["H", "2i", 0.289, 0.468, 0.3522], ["H", "2i", 0.3149, 0.8956, 0.4427], ["H", "2i", 0.3286, 0.1127, 0.2288], ["H", "2i", 0.3754, 0.6498, 0.6776], ["H", "2i", 0.3892, 0.2873, 0.5316], ["Se", "2i", 0.02, 0.6969, 0.5834]], "relaxed_in": "r²SCAN+rVV10", "starting_structure": "a measured one from the Crystallography Open Database"}, "values": {"band_gap_eV": 2.46, "gap_type": "direct", "valence_top_at": "zone-boundary point k = (0.5, 0, 0.5)", "conduction_bottom_at": "zone-boundary point k = (0.5, 0, 0.5)", "least_direct_gap_eV": 2.46, "band_gap_with_spin_orbit_eV": 2.45}, "ground_state": {"method": "r²SCAN+rVV10", "program": "dft", "energy_above_hull_meV_per_atom": 263, "band_gap_eV": 1.4, "magnetic_order": "none"}, "notes_on_the_results": {"notes": ["The valence bands are as high at the zone-boundary point k = (0, 0.5, 0.5), to within 0.01 eV.", "The gap with spin–orbit coupling is HSE06's, less the 0.01 eV that the coupling takes from the gap in r²SCAN on this structure."]}, "run_times": {"this_property": ["HSE06 single point with band energies (53 atoms, 3×3×3 k-mesh, bands at 7 k-points): 46 s on 32 vCPUs (AMD EPYC).", "r²SCAN single point, 2 runs (53 atoms): 7 s (3×3×3 k-mesh) and 23 s (80 k-points) on 16 vCPUs (AMD EPYC).", "r²SCAN single point with band energies, 2 runs (53 atoms, 3×3×3 k-mesh): 27 s (bands at 78 k-points) and 29 s (bands at 31 k-points) on 16 vCPUs (Intel Xeon).", "r²SCAN+SOC single point with band energies (53 atoms, 3×3×3 k-mesh, with a search for the band edges over many further k-points): 27 s on 16 vCPUs (AMD EPYC).", "Together these used 55 vCPU-minutes.", "Of these, the runs added for a study of the band edges with spin–orbit coupling (methods run: r²SCAN, r²SCAN+SOC) used 30 vCPU-minutes.", "A calculation may also rest on runs that weren't added for it."]}}